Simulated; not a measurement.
{"series": "180° walls in monolayers of CuInP₂S₆'s type, with Cu, Y and X", "what_changes": "the element X", "about": "These values are gathered from the members' own records, and the series may have further members that aren't given here. A pair of members is compared in the methods that have both. The methods disagree on it if two put it in opposite orders, each by more than any stated margin, and it's otherwise too close to tell if one is within that margin. Signs are counted likewise. A percentage is null where the mean size is within the margin. Agreement between methods doesn't show that they're right.", "quantities": [{"quantity": "the lower wall's energy in the wider stripes, in meV/Å", "methods_and_checks": ["Plane-wave PAW DFT in VASP, for free-standing layers with static nuclei, each in its method's own structure. Each layer's type of structure is assumed, and it may never have been made in that form. These walls weren't checked against measurements."], "members": [{"member": "CuYP₂Se₆", "note": "Its own record lists a doubt.", "r²SCAN+rVV10": -7.32}, {"member": "CuYP₂S₆", "note": "Its own record lists a doubt.", "r²SCAN+rVV10": -13.44}]}]}